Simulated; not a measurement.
{"formula": "AgHfF6", "space_group": "Fm-3m", "property": "band gap and magnetic moments under pressure", "method": {"name": "r²SCAN, from cells of slightly less and more volume with the shape and atoms relaxed, at 0 K", "program": "dft", "known_error": "In our tests of r²SCAN on nine mostly stiff crystals without moments, the gap's dE/d ln V was on average 1.0 eV from the measured one and its dE/dP 7 meV per GPa, though a soft crystal's error per GPa can be many times that, and those tests say nothing of a magnet's slopes."}, "notes": ["The slopes leave out spin–orbit coupling, which can change them.", "The remaining notes are on the crystal's structure and ground state.", "r²SCAN can choose the wrong magnetic order, or give one to a crystal that really has none."], "caution": "Some of these results are doubtful; see the notes after them.", "values": {"gap_slope_with_pressure_meV_per_GPa": -19.9, "gap_slope_with_log_volume_eV": 1.4, "least_direct_gap_slope_with_log_volume_eV": 1.13, "log_moment_slope_with_log_volume": 0.0, "hydrostatic_bulk_modulus_GPa": 70.7}, "structure": {"cell": {"a": 8.409}, "sites": [["Ag", "4a", 0, 0, 0], ["Hf", "4b", 0.5, 0.5, 0.5], ["F", "24e", 0.2621, 0, 0]], "relaxed_in": "r²SCAN", "starting_structure": "a calculated one from the Open Quantum Materials Database"}, "ground_state": {"method": "r²SCAN", "program": "dft", "energy_above_hull_meV_per_atom": 82, "band_gap_eV": 0.31, "band_gap_with_spin_orbit_eV": 0.3, "magnetic_order": "ferromagnetic", "kind_of_order_is_decided_in_this_method": false}, "notes_on_the_results": {"notes": ["With 1% less and more volume (steps of 0.01 in ln V), and the shape and atoms relaxed, in the same magnetic order, the pressure changes by +0.73 and −0.68 GPa, which is a bulk modulus of 70.7 GPa.", "The r²SCAN gap changes by −14 meV when squeezed and by +14 meV when stretched, so dE/d ln V is 1.40 eV and dE/dP is −19.9 meV per GPa.", "The least direct gap changes by −12 meV when squeezed and by +11 meV when stretched, so its dE/d ln V is 1.13 eV and its dE/dP is −16.0 meV per GPa.", "The integral of the spin density's size, which is 0.13 μB per atom, changes by 0.00% when squeezed and by 0.00% when stretched, so d ln m/d ln V is 0.00. The net moment doesn't change.", "Its elastic constants didn't settle whether the structure is mechanically stable, and these results are for it with its symmetry kept.", "The remaining notes are on the crystal's structure and ground state.", "Another structure of this formula, one built by analogy with a form of AgTiF₆, in space group P-1, lies 14 meV per atom below the crystal.", "The magnetic order is undecided, since the lowest states are too close to rank with confidence.", "A distortion to a lower symmetry strains the crystal by up to 2.8% and shifts atoms by up to 0.08 Å, which is averaged out in the structure that is given.", "Without a U, the gap in r²SCAN of a compound with moments on an open d shell can be several times too narrow."]}, "run_times": {"this_property": ["r²SCAN relaxation in a fixed cell, 5 runs (8 atoms, 7×7×7 k-mesh, spin-polarised): from 8 s (1 step) to 13 s (4 steps) on 16 vCPUs (AMD EPYC), summing to 49 s.", "r²SCAN single point with band energies, 3 runs (8 atoms, 7×7×7 k-mesh, bands at 39 k-points, spin-polarised): 17 to 18 s each on 4 vCPUs (AMD EPYC), summing to 53 s.", "Together these used 17 vCPU-minutes."]}}